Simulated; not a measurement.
{"formula": "C24H32CoN10O10", "space_group": "P-1", "property": "magnetic ground state among collinear orders", "method": {"name": "r²SCAN+rVV10", "program": "dft", "known_error": "On insulators without a U in our tests, it told rightly whether a magnet has a net moment or is an antiferromagnet in 124 of 135, missed measured ordered moments by 0.4 μB on average, and gave an order to 9 of 22 that really have none. Its competing phases and elements may have used any of our builds. Put on one zero, their energies agreed within 0.13 meV per atom in nine of ten, but about one magnetic run in fifty ended in another state."}, "notes": ["The moments are spins alone, and a site's is that within a sphere whose radius is about 0.4 of its atom's shortest bond.", "A label such as N2 counts that element's sites, in the structure's order.", "Without a U, the gap in r²SCAN+rVV10 of a compound with moments on an open d shell can be several times too narrow."], "caution": "Some of these results are doubtful; see the notes after them.", "values": {"magnetic_order": "ferromagnetic", "kind_of_order_is_decided_in_this_method": false, "net_moment_μB_per_formula_unit": 3.0, "magnetisation_T": 0.051, "site_moments_μB": {"Co": 2.6, "N2": 0.03}}, "structure": {"cell": {"a": 8.658, "b": 9.212, "c": 9.747, "alpha": 104.32, "beta": 101.46, "gamma": 106.99}, "sites": [["Co", "1a", 0, 0, 0], ["C", "2i", 0.0669, 0.5167, 0.3509], ["C", "2i", 0.1158, 0.5817, 0.731], ["C", "2i", 0.1405, 0.6749, 0.3567], ["C", "2i", 0.1662, 0.4511, 0.4273], ["C", "2i", 0.1979, 0.3845, 0.0605], ["C", "2i", 0.287, 0.8413, 0.0994], ["C", "2i", 0.3098, 0.7584, 0.4346], ["C", "2i", 0.3332, 0.544, 0.5035], ["C", "2i", 0.3377, 0.2348, 0.1062], ["C", "2i", 0.3613, 0.0906, 0.1165], ["C", "2i", 0.366, 0.4785, 0.1071], ["C", "2i", 0.4596, 0.9079, 0.1585], ["O", "2i", 0.0256, 0.9559, 0.7803], ["O", "2i", 0.1678, 0.7274, 0.7397], ["O", "2i", 0.2056, 0.5119, 0.7847], ["O", "2i", 0.2349, 0.2127, 0.7157], ["O", "2i", 0.2539, 0.1119, 0.4296], ["N", "2i", 0.1808, 0.2323, 0.0604], ["N", "2i", 0.226, 0.9562, 0.0735], ["N", "2i", 0.4063, 0.6946, 0.5062], ["N", "2i", 0.453, 0.3814, 0.1355], ["N", "2i", 0.4958, 0.9339, 0.8319], ["H", "2i", 0.0847, 0.0774, 0.297], ["H", "2i", 0.0687, 0.8673, 0.7592], ["H", "2i", 0.0687, 0.7334, 0.3015], ["H", "2i", 0.0902, 0.4171, 0.0263], ["H", "2i", 0.1139, 0.3308, 0.4309], ["H", "2i", 0.1589, 0.1317, 0.7443], ["H", "2i", 0.2073, 0.3095, 0.7423], ["H", "2i", 0.2055, 0.7188, 0.0737], ["H", "2i", 0.2419, 0.1435, 0.5296], ["H", "2i", 0.3686, 0.1823, 0.4385], ["H", "2i", 0.3695, 0.8815, 0.4394], ["H", "2i", 0.4112, 0.4957, 0.5661], ["H", "2i", 0.3735, 0.8494, 0.7958], ["H", "2i", 0.4315, 0.6024, 0.1214], ["H", "2i", 0.4157, 0.5863, 0.8342], ["H", "2i", 0.4469, 0.1413, 0.8052]], "relaxed_in": "r²SCAN+rVV10", "starting_structure": "a measured one from the Crystallography Open Database"}, "ground_state": {"method": "r²SCAN+rVV10", "program": "dft", "energy_above_hull_meV_per_atom": 156}, "notes_on_the_results": {"notes": ["Its volume ends 7% smaller than in the measured structure from which it began. The calculation leaves out thermal and zero-point expansion.", "The magnetic order is undecided, since the lowest states are too close to rank with confidence. One of them has opposed spins and no net moment, and the values are for another. The spins lie 8.7 Å or more apart and hardly couple, so they would be paramagnetic at all but the lowest temperatures.", "This is the lowest state found from nine collinear starts. With the full k-points, and relaxed only where that promised a gain, the best other state, in which the share of Co–Co pairs that are opposed is all at 8.66 Å, none at 9.21 Å and all at 9.75 Å, lies within 0.1 meV per Co of it.", "Other spin states of Co were relaxed from the one that is given, of a net 3 μB per Co, with any net moment held. They kept its symmetry, so another distortion could lower them. The state of 1 μB lies 120 meV per Co higher."]}}